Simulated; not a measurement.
{"material": "ZrO2 with Y on 18.8% of the cation sites and compensating vacancies on 4.69% of the O sites, stress-free", "wanted": "its permittivity, stiffness and piezoelectric constants", "series": ["Fluorite oxides with 6 Y on cation sites and 3 anion vacancies, in a cell of 32 formula units, stress-free: the host changes", "ZrO2 with 6 X on cation sites and 3 anion vacancies, in a cell of 32 formula units, stress-free: the element X changes", "ZrO2 with 2n Y on cation sites and n anion vacancies, in a cell of 32 formula units, stress-free: the number n changes"], "method": "Plane-wave PAW DFT in our DFT code, at 0 K, in a neutral periodic cell of 32 formula units, Zr26Y6O61, with a smooth cutoff centred at 570 eV (510 in HSE06). Structures were searched with the learned potential PET-MAD, and relaxed on the forces of r²SCAN+rVV10. The cations are in one fixed quasi-random arrangement. Vacancies and guest anions are on the lowest sites that a search of each stress-free phase found. The search for the tetragonal phase leans against forms in which Hf and Zr lose their eighth bond, so such a form can lie lower. The cell's edges are relaxed and its angles held, but for the monoclinic one. Values in r²SCAN, PBEsol, LDA and HSE06 are each relaxed again in that functional, on its own lattice. Gaps are between the last filled and the first empty level on four k-points that include Γ, after a search for lower electronic states. Optical permittivities and Born charges are by perturbation theory, on k-points that our DFT code refines. The ions' harmonic response, the stiffness and the Berry phases are by finite differences on the k-point (¼, ¼, ¼), and in HSE06 on those four points.", "definitions": "Permittivities are relative and at fixed strain, stiffnesses are at fixed field, and piezoelectric constants are the proper ones. All are those of one domain, with no part from moving walls, hopping defects or a change of phase. Axes 1, 2 and 3 are x, y and z, which lie along or near each cell's a, b and c. In the polar phase a is the long axis, and c points along the polarisation as counted from the fluorite structure. The tetragonal phase has a cell like the fluorite's, and its fourfold axis is that of its largest shift, which is usually a. d33f is along c, with the plane across it clamped. A mean is a third of the trace. The effective polar frequency is that at which one vibration with all the Born charges' strength would give the ions' part of the permittivity. The shifts are means along axis 3, for a field or a strain along it, and linearity is tested only there. Coordinations are Hoppe's effective ones.", "known_errors": ["Mean errors of r²SCAN+rVV10 against measurements at room temperature, with marks that were set beforehand: monoclinic and polar fluorites' static permittivity, 17% on 4 values (mark 25%); bulk yttria-stabilised zirconia's static permittivity, 21% on 4 values (mark 20%) and 44% on 1 change with doping, which misses; doped tetragonal and cubic films' static permittivity, 41% on 6 values (mark 25%), which misses; yttria-stabilised zirconia's optical permittivity, 9% on 1 value (mark 10%).", "For HfO2 and its alloys alone, the sizes were off by these amounts: static permittivity −31 to +145% (8 values).", "For ZrO2 and its alloys alone, the sizes were off by these amounts: static permittivity −11 to +27% (6 values); optical permittivity +9% (1 value).", "Laboratories differ by up to about half on these permittivities. Stiffnesses, piezoelectric constants, strained films and uncompensated vacancies weren't checked against measurements.", "Against denser k-meshes, in one or two doped cells, the semilocal permittivities, stiffnesses and e33 moved by 0.2% at most, and the shears' e by under 2%, but the one k-point splits tetragonal HfO2's two equal principal values by up to 6%.", "In 16 polar cells VASP, along our DFT code's patterns of shifts, differed on average by 2.9% in the ions' part of ε33, 3.7% in e33 and 0.6% in C33.", "In 3 doped hafnias, the standard deviation between two or three quasi-random arrangements was 0 to 2% in the monoclinic phase's mean static permittivity, 1 to 5% in the polar one's, 18 to 39% in the tetragonal one's and 7 to 43% in e33.", "In 5 doped zirconias, the standard deviation between two or three quasi-random arrangements was 0 to 1% in the monoclinic phase's mean static permittivity, 1 to 10% in the polar one's, 2 to 7% in the tetragonal one's and 3 to 32% in e33."], "doubts": ["Some of these results are doubtful; see the notes after them."], "phases": {"polar orthorhombic (Pca2₁)": {"mean_static_permittivity": {"r²SCAN+rVV10": 29.0, "r²SCAN": 28.7, "PBEsol": 30.2, "HSE06": 27.4}, "static_permittivity_11_22_33": {"r²SCAN+rVV10": [23.0, 26.5, 37.6], "r²SCAN": [23.2, 27.2, 35.7], "PBEsol": [24.1, 28.3, 38.2], "HSE06": [22.5, 26.1, 33.5]}, "mean_optical_permittivity": {"r²SCAN+rVV10": 4.79, "r²SCAN": 4.77, "PBEsol": 5.22, "HSE06": 4.45}, "e33_C_per_m2": {"r²SCAN+rVV10": -0.05, "r²SCAN": 0.01, "PBEsol": 0.03, "HSE06": 0.11}, "e31_C_per_m2": {"r²SCAN+rVV10": 0.98, "r²SCAN": 0.47, "PBEsol": 1.07, "HSE06": 0.4}, "e32_C_per_m2": {"r²SCAN+rVV10": -0.23, "r²SCAN": -0.29, "PBEsol": -0.08, "HSE06": -0.22}, "e15_C_per_m2": {"r²SCAN+rVV10": 0.23, "r²SCAN": 0.19, "PBEsol": 0.25, "HSE06": 0.17}, "e24_C_per_m2": {"r²SCAN+rVV10": 0.83, "r²SCAN": 0.8, "PBEsol": 0.87, "HSE06": 0.74}, "d33_pm_per_V": {"r²SCAN+rVV10": -0.6, "r²SCAN": 0.0, "PBEsol": -0.6, "HSE06": 0.3}, "d31_pm_per_V": {"r²SCAN+rVV10": 5.0, "r²SCAN": 2.7, "PBEsol": 5.0, "HSE06": 2.2}, "d32_pm_per_V": {"r²SCAN+rVV10": -2.0, "r²SCAN": -1.6, "PBEsol": -1.6, "HSE06": -1.3}, "d15_pm_per_V": {"r²SCAN+rVV10": 4.8, "r²SCAN": 4.2, "PBEsol": 5.3, "HSE06": 3.8}, "d24_pm_per_V": {"r²SCAN+rVV10": 13.7, "r²SCAN": 13.4, "PBEsol": 15.2, "HSE06": 12.0}, "d33f_pm_per_V": {"r²SCAN+rVV10": -0.12, "r²SCAN": 0.05, "PBEsol": 0.07, "HSE06": 0.31}, "C11_C22_C33_GPa": {"r²SCAN+rVV10": [307, 378, 380], "r²SCAN": [299, 371, 374], "PBEsol": [297, 364, 368], "HSE06": [299, 378, 383]}, "C23_C13_C12_GPa": {"r²SCAN+rVV10": [132, 100, 126], "r²SCAN": [127, 94, 119], "PBEsol": [128, 100, 121], "HSE06": [126, 90, 116]}, "C44_C55_C66_GPa": {"r²SCAN+rVV10": [64, 56, 74], "r²SCAN": [63, 53, 73], "PBEsol": [60, 53, 71], "HSE06": [65, 54, 74]}, "Hill_bulk_and_shear_moduli_GPa": {"r²SCAN+rVV10": [195, 81], "r²SCAN": [189, 80], "PBEsol": [190, 78], "HSE06": [189, 82]}, "gap_eV": {"r²SCAN+rVV10": 3.91, "r²SCAN": 3.96, "PBEsol": 3.5, "HSE06": 5.06}, "lattice_constants_A": {"r²SCAN+rVV10": [5.24, 5.129, 5.163], "r²SCAN": [5.258, 5.139, 5.175], "PBEsol": [5.225, 5.115, 5.15], "HSE06": [5.243, 5.123, 5.16]}, "no_value": {"LDA": "It relaxed to a structure nearer to the tetragonal phase. It ended 0.22 Å rms from the pure tetragonal phase, with 1 atom over 0.7 Å from its sites, and 13% of the way to the polar phase."}, "what_explains_them_in_r²SCAN+rVV10": {"volume_per_cation_site_A3": 34.69, "density_g_per_cm3": 5.806, "by_element": {"Y": {"coordination": 6.4, "bond_A": 2.277, "bader_charge_e": 2.24, "mean_born_charge_e": 3.93, "shift_against_O_pm_per_MV_per_cm": 1.77, "shift_against_O_pm_per_percent_of_strain": -0.61}, "Zr": {"coordination": 6.5, "bond_A": 2.143, "bader_charge_e": 2.68, "mean_born_charge_e": 5.28, "shift_against_O_pm_per_MV_per_cm": 1.64, "shift_against_O_pm_per_percent_of_strain": -0.13}, "O": {"coordination": 3.4, "bond_A": 2.161, "bader_charge_e": -1.36, "mean_born_charge_e": -2.64}}, "largest_shear_stress_that_the_held_shape_leaves_GPa": 0.6, "anions'_mean_polar_shift_A": 0.178, "vacancies'_and_guest_anions'_sites": [{"what": "anion vacancy", "bonded_sites": ["Y", "Y", "Zr"], "nearest_dopant_A": 2.1, "nearest_vacancy_A": 2.9}, {"what": "anion vacancy", "bonded_sites": ["Y", "Y", "Zr"], "nearest_dopant_A": 2.1, "nearest_vacancy_A": 2.9}, {"what": "anion vacancy", "bonded_sites": ["Zr", "Zr", "Zr"], "nearest_dopant_A": 4.3, "nearest_vacancy_A": 5.1}], "effective_polar_frequency_per_cm": 262, "ions'_part_of_the_permittivity_33": {"linear": 32.8, "between fields of ±1 MV/cm": 35.3}, "with_the_ions_clamped": {"e33_C_per_m2": 0.41, "C33_GPa": 422}, "ions'_part_of_e33_C_per_m2": {"linear": -0.46, "between strains of ±0.5%": -0.47}}}, "tetragonal (P4₂/nmc)": {"mean_static_permittivity": {"r²SCAN+rVV10": 32.5, "r²SCAN": 33.1, "PBEsol": 35.0, "LDA": 30.7, "HSE06": 30.9}, "static_permittivity's_principal_values": {"r²SCAN+rVV10": [30.2, 33.4, 33.9], "r²SCAN": [29.8, 32.6, 37.0], "PBEsol": [32.7, 35.3, 37.0], "LDA": [28.3, 29.6, 34.2], "HSE06": [28.3, 31.3, 33.2]}, "mean_optical_permittivity": {"r²SCAN+rVV10": 4.86, "r²SCAN": 4.83, "PBEsol": 5.3, "LDA": 5.29, "HSE06": 4.5}, "Hill_bulk_and_shear_moduli_GPa": {"r²SCAN+rVV10": [189, 70]}, "gap_eV": {"r²SCAN+rVV10": 4.31, "r²SCAN": 4.32, "PBEsol": 3.8, "LDA": 3.77, "HSE06": 5.47}, "lattice_constants_A": {"r²SCAN+rVV10": [5.146, 5.139, 5.142], "r²SCAN": [5.163, 5.156, 5.158], "PBEsol": [5.13, 5.124, 5.127], "LDA": [5.085, 5.081, 5.084], "HSE06": [5.145, 5.139, 5.141]}, "share_of_Hf_and_Zr_with_eight_bonds_of_those_that_vacancies_allow": {"r²SCAN+rVV10": 0.8, "r²SCAN": 0.49, "PBEsol": 0.74, "LDA": 0.74, "HSE06": 0.55}, "note": "In r²SCAN+rVV10 it's nearer to the cubic phase than to the tetragonal one.", "what_explains_them_in_r²SCAN+rVV10": {"volume_per_cation_site_A3": 33.99, "density_g_per_cm3": 5.925, "by_element": {"Y": {"coordination": 7.8, "bond_A": 2.321, "bader_charge_e": 2.26, "mean_born_charge_e": 3.96, "shift_against_O_pm_per_MV_per_cm": 1.02}, "Zr": {"coordination": 6.8, "bond_A": 2.157, "bader_charge_e": 2.69, "mean_born_charge_e": 5.35, "shift_against_O_pm_per_MV_per_cm": 1.1}, "O": {"coordination": 3.6, "bond_A": 2.182, "bader_charge_e": -1.37, "mean_born_charge_e": -2.67}}, "largest_shear_stress_that_the_held_shape_leaves_GPa": 0.4, "anions'_mean_tetragonal_shift_along_a_b_c_A": [0.08, 0.09, 0.07], "vacancies'_and_guest_anions'_sites": [{"what": "anion vacancy", "bonded_sites": ["Zr", "Zr", "Zr", "Zr"], "nearest_dopant_A": 4.3, "nearest_vacancy_A": 5.8}, {"what": "anion vacancy", "bonded_sites": ["Zr", "Zr", "Zr", "Zr"], "nearest_dopant_A": 4.3, "nearest_vacancy_A": 5.7}, {"what": "anion vacancy", "bonded_sites": ["Zr", "Zr", "Zr", "Zr"], "nearest_dopant_A": 4.3, "nearest_vacancy_A": 5.7}], "effective_polar_frequency_per_cm": 248, "ions'_part_of_the_permittivity_33": {"linear": 27.5, "between fields of ±1 MV/cm": 27.7}}}, "monoclinic (P2₁/c)": {"mean_static_permittivity": {"r²SCAN+rVV10": 18.7, "r²SCAN": 19.1, "PBEsol": 19.5, "LDA": 18.4, "HSE06": 18.4}, "static_permittivity's_principal_values": {"r²SCAN+rVV10": [16.5, 19.2, 20.3], "r²SCAN": [16.9, 19.7, 20.8], "PBEsol": [17.3, 20.0, 21.3], "LDA": [16.4, 18.8, 20.0], "HSE06": [16.4, 18.9, 20.0]}, "mean_optical_permittivity": {"r²SCAN+rVV10": 4.61, "r²SCAN": 4.58, "PBEsol": 5.0, "LDA": 5.0, "HSE06": 4.28}, "Hill_bulk_and_shear_moduli_GPa": {"r²SCAN+rVV10": [173, 82]}, "gap_eV": {"r²SCAN+rVV10": 4.03, "r²SCAN": 4.07, "PBEsol": 3.58, "LDA": 3.55, "HSE06": 5.2}, "lattice_constants_A": {"r²SCAN+rVV10": [5.341, 5.204, 5.235], "r²SCAN": [5.364, 5.222, 5.244], "PBEsol": [5.334, 5.198, 5.225], "LDA": [5.283, 5.157, 5.186], "HSE06": [5.354, 5.215, 5.225]}, "what_explains_them_in_r²SCAN+rVV10": {"angles_deg": [90.0, 90.0, 98.5], "volume_per_cation_site_A3": 35.98, "density_g_per_cm3": 5.597, "by_element": {"Y": {"coordination": 6.6, "bond_A": 2.278, "bader_charge_e": 2.24, "mean_born_charge_e": 3.92, "shift_against_O_pm_per_MV_per_cm": 0.59}, "Zr": {"coordination": 6.4, "bond_A": 2.131, "bader_charge_e": 2.67, "mean_born_charge_e": 5.18, "shift_against_O_pm_per_MV_per_cm": 0.58}, "O": {"coordination": 3.3, "bond_A": 2.151, "bader_charge_e": -1.36, "mean_born_charge_e": -2.59}}, "largest_shear_stress_that_the_held_shape_leaves_GPa": 0.9, "vacancies'_and_guest_anions'_sites": [{"what": "anion vacancy", "bonded_sites": ["Y", "Y", "Zr"], "nearest_dopant_A": 2.1, "nearest_vacancy_A": 5.6}, {"what": "anion vacancy", "bonded_sites": ["Zr", "Zr", "Zr"], "nearest_dopant_A": 3.8, "nearest_vacancy_A": 5.2}, {"what": "anion vacancy", "bonded_sites": ["Zr", "Zr", "Zr"], "nearest_dopant_A": 3.6, "nearest_vacancy_A": 5.2}], "effective_polar_frequency_per_cm": 337, "ions'_part_of_the_permittivity_33": {"linear": 14.5, "between fields of ±1 MV/cm": 14.5}}}}, "changes": {"from": "ZrO2, stress-free", "the polar phase's mean static permittivity": {"r²SCAN+rVV10": 4.0, "r²SCAN": 2.9, "PBEsol": 3.8, "HSE06": 2.6, "methods_agree_on_the_sign": "yes"}, "the polar phase's e33, in C/m²": {"r²SCAN+rVV10": 1.61, "r²SCAN": 1.49, "PBEsol": 1.59, "HSE06": 1.52, "methods_agree_on_the_sign": "yes"}, "the polar phase's d33 with its plane clamped, in pm/V": {"r²SCAN+rVV10": 4.31, "r²SCAN": 3.95, "PBEsol": 4.36, "HSE06": 3.87, "methods_agree_on_the_sign": "yes"}, "the tetragonal phase's mean static permittivity": {"r²SCAN+rVV10": -16.2, "r²SCAN": -23.7, "PBEsol": -16.5, "LDA": -9.5, "HSE06": -21.4, "methods_agree_on_the_sign": "yes"}, "the monoclinic phase's mean static permittivity": {"r²SCAN+rVV10": -1.1, "r²SCAN": -1.0, "PBEsol": -1.1, "LDA": -1.1, "HSE06": -0.8, "methods_agree_on_the_sign": "yes"}}, "r²SCAN+rVV10_structure_of_the_polar_phase": {"cell_A": [[10.479, 0.0, 0.0], [0.0, 10.258, 0.0], [0.0, 0.0, 10.326]], "fractional_positions": {"Y": "0.9878 0.0041 0.9971; 0.7664 0.4695 0.7537; 0.4829 0.7711 0.7389; 0.4930 0.4867 0.4817; 0.4937 0.2447 0.2451; 0.2702 0.4919 0.7456", "Zr": "0.9925 0.9946 0.5118; 0.0154 0.7492 0.7552; 0.0186 0.7611 0.2551; 0.9823 0.4926 0.0063; 0.9826 0.4879 0.5067; 0.0219 0.2564 0.7582; 0.0075 0.2575 0.2510; 0.7597 0.9888 0.7451; 0.7693 0.9957 0.2554; 0.7454 0.7703 0.0143; 0.7641 0.7506 0.4846; 0.7563 0.4868 0.2562; 0.7327 0.2574 0.0074; 0.7330 0.2489 0.4988; 0.4902 0.9922 0.9931; 0.5138 0.9895 0.4829; 0.5125 0.7560 0.2405; 0.4889 0.4907 0.0003; 0.5128 0.2525 0.7561; 0.2443 0.9942 0.7594; 0.2637 0.9953 0.2573; 0.2308 0.7614 0.0033; 0.2401 0.7648 0.5011; 0.2590 0.5043 0.2409; 0.2353 0.2676 0.0104; 0.2335 0.2656 0.4857", "O": "0.8562 0.8529 0.8695; 0.8962 0.8527 0.6211; 0.8777 0.8681 0.3750; 0.8825 0.8571 0.1314; 0.9167 0.5990 0.8436; 0.8163 0.5924 0.5864; 0.9147 0.6124 0.3466; 0.8187 0.5990 0.0877; 0.8763 0.3409 0.8859; 0.8883 0.3433 0.6252; 0.8598 0.3639 0.3805; 0.8809 0.3669 0.1324; 0.9256 0.0888 0.8048; 0.8234 0.0842 0.5746; 0.9188 0.1078 0.3476; 0.8251 0.1097 0.1025; 0.6140 0.8764 0.8753; 0.6412 0.8467 0.6123; 0.6283 0.8708 0.3650; 0.6391 0.8994 0.1240; 0.6567 0.6271 0.3648; 0.5797 0.6591 0.0744; 0.6176 0.3787 0.8813; 0.6314 0.3714 0.6210; 0.6217 0.3670 0.3683; 0.6321 0.3952 0.1235; 0.6782 0.1416 0.8405; 0.5802 0.1235 0.6065; 0.6499 0.1177 0.3569; 0.5751 0.1489 0.0723; 0.3514 0.8654 0.8765; 0.3747 0.9172 0.6131; 0.3747 0.8573 0.3679; 0.3894 0.8656 0.1211; 0.4769 0.5818 0.8221; 0.3660 0.6384 0.5872; 0.4233 0.5989 0.3046; 0.3237 0.6018 0.0655; 0.3708 0.3520 0.8777; 0.3798 0.3275 0.6166; 0.3501 0.3760 0.3685; 0.3749 0.3710 0.1211; 0.4176 0.0929 0.8280; 0.3892 0.1120 0.3931; 0.3336 0.1105 0.1085; 0.1110 0.8870 0.8725; 0.1367 0.8774 0.6306; 0.1198 0.8974 0.3821; 0.1396 0.8923 0.1340; 0.1784 0.6585 0.8370; 0.0846 0.6407 0.5867; 0.1768 0.6599 0.3372; 0.0714 0.6549 0.0905; 0.1150 0.3911 0.8795; 0.1292 0.3813 0.6192; 0.1067 0.3933 0.3745; 0.1294 0.4013 0.1260; 0.1700 0.1483 0.8548; 0.1213 0.1271 0.6020; 0.1637 0.1542 0.3326; 0.0781 0.1676 0.0916"}}, "notes_on_the_results": {"doubts": ["In every method the polar cell lies 37 to 38% of the way from the pure phase to the tetragonal phase, so its piezoelectric constants can be far from an undistorted one's.", "Of two searches for the stress-free polar phase, before any neutral vacancy was added, the less distorted cell was kept, which lay 37% of the way to another phase or variant. The other, at 41%, was 8 meV per formula unit lower in r²SCAN+rVV10.", "In r²SCAN, PBEsol, LDA and HSE06 the tetragonal cell has distorted with the cell's own period, and only 49 to 74% of the Hf and Zr that could have eight bonds keep them. That can halve its permittivity."]}, "run_times": ["one phase's search with PET-MAD, and its r²SCAN+rVV10 relaxations in our DFT code, 3 runs (93 atoms): 1,308 to 3,061 s each on 4 vCPUs (AMD EPYC).", "one phase's search with PET-MAD, and its r²SCAN+rVV10 relaxations in our DFT code, 3 runs (93 atoms): 3,191 to 4,832 s each on 8 vCPUs (AMD EPYC).", "r²SCAN+rVV10 relaxations and responses to fields and strains, for 3 phases, in our DFT code (93 atoms): 2,741 s on 16 vCPUs (AMD EPYC).", "the phases relaxed again in r²SCAN, in our DFT code, with steps from PET-MAD (93 atoms): 129 s on 8 vCPUs (AMD EPYC).", "r²SCAN relaxations and responses to fields and strains, for 3 phases, in our DFT code (93 atoms): 1,254 s on 16 vCPUs (AMD EPYC).", "the phases relaxed again in PBEsol, in our DFT code, with steps from PET-MAD (93 atoms): 149 s on 8 vCPUs (AMD EPYC).", "PBEsol relaxations and responses to fields and strains, for 3 phases, in our DFT code (93 atoms): 828 s on 16 vCPUs (AMD EPYC).", "the phases relaxed again in LDA, in our DFT code, with steps from PET-MAD (93 atoms): 204 s on 8 vCPUs (AMD EPYC).", "LDA relaxations and responses to fields and strains, for 2 phases, in our DFT code (93 atoms): 489 s on 16 vCPUs (AMD EPYC).", "HSE06 relaxations and responses to fields and strains, for 3 phases, in our DFT code (93 atoms): 322 s on one H200."]}